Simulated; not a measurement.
{"formula": "ZnPd2PtO6", "space_group": "Cmmm", "property": "Seebeck coefficient against doping and temperature", "of": {"carriers": "electrons"}, "method": {"name": "Boltzmann equation at a constant relaxation time, on r²SCAN's bands with spin–orbit coupling", "program": "The DFT code and BoltzTraP2 26.3.1", "known_error": "In our tests on six undoped semimetals at 300 K, it had the wrong sign in four, and missed the measured coefficients by 9 to 177 μV/K. In later tests with the DFT code on ScAs and WSi₂, whose bands overlap by over 1 eV, it had the right signs, and missed their small coefficients by up to 7 μV/K. In our tests on 18 doped crystals with gaps under 1 eV in r²SCAN, it missed 76 measured coefficients by 24 μV/K in the median, and nine in ten by under 100."}, "notes": ["Each mass is that of one parabolic band with as many electrons and the same conductivity or Seebeck coefficient. Those are of the electrons alone, and count the undoped crystal's own among them.", "The values without an axis are for grains of all orientations side by side.", "While one sign of carrier conducts, the coefficient depends on how the relaxation time changes with energy, and not on its length. The second set of values has scattering in proportion to the density of states, which in doped crystals missed measurements by more, nearly always falling short, and sometimes had the wrong sign. Among undoped semimetals it had the measured sign in CoSi, NbP, NbAs, TaAs and ScAs, but on r²SCAN's bands not in Fe₂VAl.", "Doping only moves the Fermi level in the static crystal's bands, which is crude at 10²¹ per cm³. Phonon drag and polarons are left out, and whether the crystal can be so doped or so heated isn't calculated."], "caution": "Some of these results are doubtful; see the notes after them.", "structure": {"cell": {"a": 7.127, "b": 9.913, "c": 3.132}, "sites": [["Zn", "2a", 0, 0, 0], ["Pd", "4f", 0.25, 0.25, 0.5], ["Pt", "2b", 0.5, 0, 0], ["O", "4j", 0, 0.1492, 0.5], ["O", "8p", 0.2079, 0.3733, 0]], "relaxed_in": "r²SCAN", "starting_structure": "a calculated one from the Open Quantum Materials Database"}, "values": {"net_doping_per_cm3": [1e+18, 1e+19, 1e+20, 1e+21], "seebeck_coefficient_microvolt_per_K": {"300 K": [77, 67, -33, -89], "600 K": [77, 75, 53, -101], "900 K": [69, 68, 60, -38]}, "seebeck_coefficient_with_scattering_by_density_of_states_microvolt_per_K": {"300 K": [25, 22, 3, -2], "600 K": [132, 131, 121, 31], "900 K": [170, 170, 169, 130]}, "seebeck_coefficient_by_axis_microvolt_per_K": {"a": {"300 K": [-152, -155, -163, -92], "600 K": [-198, -198, -196, -146], "900 K": [-214, -214, -210, -172]}, "b": {"300 K": [-161, -161, -150, -64], "600 K": [-175, -175, -174, -136], "900 K": [-199, -199, -197, -169]}, "c": {"300 K": [200, 196, 118, -108], "600 K": [163, 162, 154, -44], "900 K": [134, 134, 131, 54]}}, "conductivity_over_relaxation_time_1e18_per_ohm_m_s": {"300 K": [4.3, 4.2, 4.2, 15], "600 K": [13, 13, 12, 16], "900 K": [24, 24, 23, 22]}, "conductivity_over_relaxation_time_by_axis_1e18_per_ohm_m_s": {"a": {"300 K": [2.3, 2.4, 3.5, 19], "600 K": [5.3, 5.4, 6.1, 16], "900 K": [7.6, 7.6, 8.2, 15]}, "b": {"300 K": [2.1, 2.2, 3.5, 13], "600 K": [4.3, 4.3, 4.9, 11], "900 K": [5.9, 5.9, 6.3, 11]}, "c": {"300 K": [8.4, 8.0, 5.7, 14], "600 K": [30, 29, 26, 20], "900 K": [57, 57, 54, 39]}}, "undoped_seebeck_coefficient_microvolt_per_K": {"300 K": 78, "600 K": 77, "900 K": 69}, "undoped_seebeck_coefficient_with_scattering_by_density_of_states_microvolt_per_K": {"300 K": 25, "600 K": 132, "900 K": 170}, "undoped_seebeck_coefficient_by_axis_microvolt_per_K": {"a": {"300 K": -152, "600 K": -198, "900 K": -214}, "b": {"300 K": -161, "600 K": -175, "900 K": -199}, "c": {"300 K": 201, "600 K": 163, "900 K": 134}}, "undoped_conductivity_over_relaxation_time_1e18_per_ohm_m_s": {"300 K": 4.3, "600 K": 13, "900 K": 24}, "undoped_conductivity_over_relaxation_time_by_axis_1e18_per_ohm_m_s": {"a": {"300 K": 2.3, "600 K": 5.3, "900 K": 7.6}, "b": {"300 K": 2.1, "600 K": 4.3, "900 K": 5.9}, "c": {"300 K": 8.4, "600 K": 30, "900 K": 57}}, "undoped_carriers_of_each_sign_per_cm3": {"300 K": 7e+19, "600 K": 2.6e+20, "900 K": 5.1e+20}, "fermi_level_above_the_conduction_band_bottom_eV": {"300 K": [0.03, 0.03, 0.05, 0.15], "600 K": [0.02, 0.03, 0.04, 0.12], "900 K": [0.01, 0.01, 0.01, 0.09]}, "conductivity_mass_in_electron_masses": {"300 K": [1.1, 1.1, 1.2, 1.9], "600 K": [1.8, 1.8, 1.8, 2.1], "900 K": [2.3, 2.3, 2.3, 2.4]}, "seebeck_mass_in_electron_masses": {"300 K": [1.8, 1.9, 2.0, 3.2], "600 K": [3.0, 3.0, 3.1, 3.5], "900 K": [3.5, 3.5, 3.5, 3.7]}, "highest_power_factor_over_relaxation_time_1e10_W_per_m_K2_s": {"300 K": 12, "600 K": 16, "900 K": 3.1}, "doping_at_that_power_factor_per_cm3": {"300 K": 1e+21, "600 K": 1e+21, "900 K": 1e+21}, "seebeck_coefficient_at_that_power_factor_microvolt_per_K": {"300 K": -89, "600 K": -101, "900 K": -38}, "with_a_coefficient_of_at_least_100_microvolt_per_K": {"highest_power_factor_over_relaxation_time_1e10_W_per_m_K2_s": {"300 K": 11}, "doping_at_that_power_factor_per_cm3": {"300 K": 6e+20}, "seebeck_coefficient_at_that_power_factor_microvolt_per_K": {"300 K": -101}}, "overlap_of_these_bands_eV": 0.02}, "ground_state": {"method": "r²SCAN", "program": "dft", "energy_above_hull_meV_per_atom": 37, "magnetic_order": "none"}, "notes_on_the_results": {"notes": ["The undoped crystal's own electrons and holes change the coefficient by 10 μV/K or more up to 10²⁰ per cm³ at 300 K, up to 10²¹ at 600 K and up to 10²¹ at 900 K, and the second set's often at heavier doping and lower temperature too. Those values, of which some even have their sign reversed, hang on the overlap, and on giving electrons and holes the same relaxation time. r²SCAN can close a real gap.", "The bands have an overlap of 0.02 eV, against a gap or overlap of under 0.05 eV without spin–orbit coupling. A narrow gap or an overlap can change much with the method, and these results with it.", "Within 0.3 eV of their bottom, the conduction bands have minima at a point near k = (0.17, 0, 0.5) (2 valleys), at a point near k = (0, 0.44, 0.5) (2 valleys, 0.08 eV higher), at a point near k = (0, 0.19, 0.5) (2 valleys, 0.14 eV higher) and at a point near k = (0.5, 0.5, 0.34) (4 valleys, 0.20 eV higher). Here k is in the reciprocal axes of the conventional cell. Valleys with a barrier of under 15 meV between them count as one. Where two bands cross, the interpolation can make the crossing look like a valley.", "The sums count the calculated bands' states within 1.2 eV of the band edges, with BoltzTraP2's limit on the Fermi function's argument (fd._FD_XMAX) set to 60. For the second set, our script finds the mean squared velocity at each energy in bins of 0.005 meV, on up to eight randomly shifted k-meshes.", "BoltzTraP2 interpolated the bands from 549 k-points that symmetry leaves distinct, and misses further points near the edges by about 1 meV. As a check, the sums were repeated with those further points in the interpolation, and on a coarser mesh of the interpolated bands, each time with other random shifts. That changes the given tables of Seebeck coefficients and conductivities by 2% or less, with a coefficient's size taken as at least 86 μV/K and at most 500.", "If the real crystal has a gap, even HSE06 may leave it too narrow or closed, since the structure was relaxed without one, which can move the bonds that set it.", "The undoped values hang on the overlap, and the coefficient above all on the assumption that electrons and holes have the same relaxation time.", "The highest power factor is sought among the dopings of 10¹⁷ to 10²¹ per cm³ that give the coefficient the carriers' own sign, and leave the Fermi level within 0.5 eV of the overlap. At 300, 600 and 900 K it is still rising at one of those limits. At 300 and 900 K its coefficient is under 100 μV/K in size, so the carriers' own conduction of heat would leave a poor thermoelectric.", "The remaining notes are on the crystal's structure and ground state.", "The ground state's bands, in r²SCAN, touch or overlap only slightly, and that functional can close a real gap."]}, "run_times": {"this_property": ["r²SCAN+SOC single point with band energies, 4 runs (10 atoms, 432 k-points): from 19 s (bands at 60 k-points) to 45 s (bands at 254 k-points) on 16 vCPUs (Intel Xeon), summing to 2.1 min.", "BoltzTraP2, band interpolation and Boltzmann transport, 3 runs (10 atoms, 5 bands): from 42 s to 69 s (both of those: 549 irreducible k-points) on 4 vCPUs (AMD EPYC), summing to 2.6 min.", "BoltzTraP2, band interpolation and search for valleys (10 atoms, 5 bands, 549 irreducible k-points): 23 s on 4 vCPUs (Intel Xeon).", "Together these used 46 vCPU-minutes."]}}